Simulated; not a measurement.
{"formula": "TlTa(AsO4)2", "space_group": "P-3m1", "property": "relaxed structure and formation energy", "method": {"name": "r²SCAN", "program": "our DFT code", "known_error": "On oxides and halides in our tests, it missed measured formation enthalpies by 0.07 eV per atom and volumes by 1% on average. Its competing phases and elements may have used any of our builds. Put on one zero, their energies agreed within 0.13 meV per atom in nine of ten, but about one magnetic run in fifty ended in another state."}, "notes": ["The values with spin–orbit coupling rest on a further run, with no atom moved. All the others leave it out. In our tests on six compounds, our DFT code and VASP differed by 0.01 eV per atom on average in the coupling's effect on the formation energy.", "The hull is built from a list of measured and predicted phases of these elements, in the same method. Most of those were relaxed by a learned potential and then loosely by DFT, which in a few left the potential's cell as it was.", "In our tests the cohesive energies of 22 transition metals missed by 0.4 eV per atom on average, and a compound carries its elements' errors in proportion.", "Without spin–orbit coupling, which lowers free atoms of Tl, Pb, Bi and Po, the cohesive energy is too high.", "A label such as O1 counts that element's sites, in the structure's order.", "Our list of phases has no other structure of this formula, so none was compared.", "In a wide-gap oxide of Ti, V, Nb, Ta, Mo or W, the gap in r²SCAN is typically 0 to 15% below the measured edge of absorption, by our tests."], "structure": {"cell": {"a": 5.423, "c": 8.033}, "sites": [["Tl", "1a", 0, 0, 0], ["Ta", "1b", 0, 0, 0.5], ["As", "2d", "1/3", "2/3", 0.2713], ["O", "2d", "1/3", "2/3", 0.0691], ["O", "6i", 0.1675, 0.8325, 0.3555]], "relaxed_in": "r²SCAN", "before_relaxation": {"source": "a calculated one from the Alexandria database", "space_group": "P-3m1", "cell": {"a": 5.492, "c": 8.482}, "sites": [["Tl", "1a", 0, 0, 0], ["Ta", "1b", 0, 0, 0.5], ["As", "2d", "1/3", "2/3", 0.2816], ["O", "2d", "1/3", "2/3", 0.086], ["O", "6i", 0.1664, 0.8336, 0.3615]]}}, "values": {"formation_energy_eV_per_atom": -1.783, "energy_above_hull_meV_per_atom": 38, "cohesive_energy_eV_per_atom": 4.99, "band_gap_eV": 3.69, "gap_is_direct": false, "least_direct_gap_eV": 4.04, "density_g_per_cm3": 5.38, "volume_Å3_per_atom": 17.05, "magnetic_order": "none", "formation_energy_with_spin_orbit_eV_per_atom": -1.764, "band_gap_with_spin_orbit_eV": 3.62, "least_direct_gap_with_spin_orbit_eV": 3.96, "dimensions_of_bonding": 3, "is_polar": false, "nearest_neighbours_Å": {"As–O": 1.62, "Ta–O": 1.96, "Tl–O": 3.18}, "neighbours": {"Tl": "12 O (6 at 3.18 and 6 at 3.26 Å)", "Ta": "6 O at 1.96 Å [TaO₆ octahedron]", "As": "4 O (1 at 1.62 and 3 at 1.70 Å) [AsO₄ tetrahedron, angles 105 to 113°]", "O1": "1 As at 1.62 Å and 3 Tl at 3.18 Å", "O2": "1 As at 1.70 Å, 1 Ta at 1.96 Å (As–O–Ta 167°) and 1 Tl at 3.26 Å"}, "lowest_mixture_of_other_formulas": [{"formula": "TaO(AsO4)", "space_group": "Cmc2_1", "share_of_atoms": 0.583, "formation_energy_eV_per_atom": -2.227, "structure_is_from": "our own calculations"}, {"formula": "TlAsO3", "space_group": "R-3", "share_of_atoms": 0.417, "formation_energy_eV_per_atom": -1.251, "structure_is_by_analogy": true}], "energy_above_that_mixture_meV_per_atom": 38}, "notes_on_the_results": {"notes": ["DFT reaches this structure both by itself and after a learned potential has taken the relaxation's first steps. No distortion of lower symmetry was looked for, except any that an order of spins or orbitals brings, so the crystal may be unstable against one.", "Through its 12 O, Tl shares faces with 2 Ta, and edges with 6 Tl and 6 As. Through its 6 O, Ta shares faces with 2 Tl, and corners with 6 As. Through its 4 O, As shares edges with 3 Tl, and corners with 3 Ta.", "The formation energy is relative to hcp Tl, bcc Ta, black As (not its usual form) and O₂ molecules.", "No moments survive from a start with parallel spins.", "The band gap is indirect, from L to A. The least direct gap lies at A."]}, "run_times": {"relaxation_and_ground_state": ["The learned potential PET-MAD, first guess at the structure, which DFT may not use (12 atoms): 21 s on 4 vCPUs (Intel Xeon).", "Our DFT code, r²SCAN single point, 3 runs (12 atoms): from 8 s (36 k-points) to 14 s (75 k-points, spin-polarised) on 4 vCPUs (Intel Xeon), summing to 35 s.", "Our DFT code, r²SCAN relaxation, 3 runs (12 atoms): from 19 s (36 k-points, 7 steps) to 21 s (75 k-points, 8 steps) on 4 vCPUs (Intel Xeon), summing to 60 s.", "Our DFT code, r²SCAN relaxation (12 atoms, 240 k-points, 2 steps): 9 s on 16 vCPUs (Intel Xeon).", "Our DFT code, r²SCAN single point with band energies, 2 runs (12 atoms, 75 k-points): 13 s (bands at 40 k-points) and 13 s (bands at 13 k-points) on 4 vCPUs (Intel Xeon).", "Our DFT code, r²SCAN+SOC single point with band energies (12 atoms, 36 k-points, bands at 9 k-points): 11 s on 16 vCPUs (Intel Xeon).", "Together these used 15 vCPU-minutes."]}}